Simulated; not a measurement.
{"formula": "Sc2Au3Ga5", "space_group": "Cmc2_1", "property": "plasma frequency and Fermi velocity", "method": {"name": "r²SCAN", "program": "The DFT code and BoltzTraP2 26.3.1", "known_error": "In our tests on 28 metals, its plasma frequencies missed the measured ones by 13% in the median and were mostly too high, most of all in the magnets Fe and FeSn, at 1.7 and 2.6 times the measured."}, "notes": ["BoltzTraP2 interpolated the bands from 1955 irreducible k-points. The sums over the Fermi surface are at 300 K, without spin–orbit coupling. The plasma frequency is Drude's, unscreened. All electrons are taken to have one mean free path λ, which isn't calculated. Correlations that make electrons heavier are left out."], "values": {"plasma_frequency_eV": 3.47, "rms_fermi_velocity_1e5_m_per_s": 5.7, "resistivity_times_mean_free_path_1e-16_ohm_m2": 24.4, "lowest_plasma_frequency_eV": 2.26, "highest_plasma_frequency_eV": 4.82, "resistivity_times_mean_free_path_along_best_axis_1e-16_ohm_m2": 12.4, "resistivity_times_mean_free_path_along_worst_axis_1e-16_ohm_m2": 59.6}, "structure": {"cell": {"a": 4.216, "b": 24.505, "c": 6.914}, "sites": [["Sc", "4a", 0, 0.0184, 0], ["Sc", "4a", 0, 0.3257, 0.0162], ["Au", "4a", 0, 0.1066, 0.7406], ["Au", "4a", 0, 0.2774, 0.5317], ["Au", "4a", 0, 0.4498, 0.779], ["Ga", "4a", 0, 0.1038, 0.359], ["Ga", "4a", 0, 0.2059, 0.2419], ["Ga", "4a", 0, 0.2075, 0.819], ["Ga", "4a", 0, 0.3836, 0.4837], ["Ga", "4a", 0, 0.4509, 0.1619]], "relaxed_in": "r²SCAN", "starting_structure": "a calculated one from the Alexandria database"}, "ground_state": {"method": "r²SCAN", "program": "dft", "energy_above_hull_meV_per_atom": 4, "magnetic_order": "none"}, "notes_on_the_results": {"notes": ["The plasma frequency is 4.82 eV along a, 2.79 along c and 2.26 along b, with a root mean square of 3.47. On their own k-mesh, these sums have 0.25 states per eV and atom at the Fermi level.", "The resistivity times λ is 12.4 × 10⁻¹⁶ Ω m² along a, 39.1 along c and 59.6 along b, with a harmonic mean of 24.4."]}, "run_times": {"this_property": ["r²SCAN single point with band energies, 10 runs (20 atoms, 120 k-points): from 34 s (bands at 62 k-points) to 4.6 min (bands at 977 k-points) on 16 vCPUs, summing to 23 min.", "BoltzTraP2, band interpolation and Boltzmann transport, 5 runs (20 atoms, 8 bands): from 3 s (108 irreducible k-points) to 23 s (1,955 irreducible k-points) on 4 vCPUs (AMD EPYC), summing to 39 s.", "Together these used 6.2 vCPU-hours."]}}